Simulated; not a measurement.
{"formula": "VPd12Al3", "space_group": "P4/mmm", "property": "magnetic moments under pressure", "method": {"name": "r²SCAN, from cells of slightly less and more volume with the shape and atoms relaxed, at 0 K", "program": "dft", "known_error": "In our tests of r²SCAN on three strongly magnetic metals, the net moment's fall with pressure was within 12% of the measured one in two of them, but three times too small in YFe₂, and in 29 crystals whose d ln m/d ln V was 1 or more, another meta-GGA found no magnetic order in half, and typically differed by a factor of two in the rest."}, "notes": ["The remaining notes are on the crystal's structure and ground state.", "r²SCAN can give a metal moments that are too large, or that the real one lacks, and can choose the wrong order."], "caution": "Some of these results are doubtful; see the notes after them.", "values": {"log_moment_slope_with_log_volume": 4.5, "hydrostatic_bulk_modulus_GPa": 181}, "structure": {"cell": {"a": 3.869, "c": 15.497}, "sites": [["V", "1a", 0, 0, 0], ["Pd", "1c", 0.5, 0.5, 0], ["Pd", "1d", 0.5, 0.5, 0.5], ["Pd", "2h", 0.5, 0.5, 0.2486], ["Pd", "4i", 0, 0.5, 0.1236], ["Pd", "4i", 0, 0.5, 0.3746], ["Al", "1b", 0, 0, 0.5], ["Al", "2g", 0, 0, 0.254]], "relaxed_in": "r²SCAN", "starting_structure": "a calculated one from the Alexandria database"}, "ground_state": {"method": "r²SCAN", "program": "dft", "energy_above_hull_meV_per_atom": 25, "magnetic_order": "antiferromagnetic"}, "notes_on_the_results": {"notes": ["With 2% less and more volume (steps of 0.02 in ln V), and the shape and atoms relaxed, in the same magnetic order, the pressure changes by +3.82 and −3.42 GPa, which is a bulk modulus of 181 GPa. Each 1% of volume changes a by 0.32% and c by 0.36%.", "The integral of the spin density's size, which is 0.12 μB per atom, changes by −9.06% when squeezed and by +8.95% when stretched, so d ln m/d ln V is 4.50.", "Its elastic constants didn't settle whether the structure is mechanically stable, and these results are for it with its symmetry kept."]}, "run_times": {"this_property": ["r²SCAN relaxation in a fixed cell, 5 runs (32 atoms, 196 k-points, spin-polarised): from 66 s (2 steps) to 6.6 min (4 steps) on 16 vCPUs, summing to 18 min."]}}